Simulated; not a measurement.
{"formula": "ZrTiGa2", "space_group": "Pmmm", "property": "magnetic ground state among collinear orders", "method": {"name": "r²SCAN", "program": "dft", "known_error": "On metals with no moment on V to Ni or in an f shell in our tests, it told rightly whether a magnet has a net moment or is an antiferromagnet in 4 of 7, gave moments to 7 of 18 that have no magnetic order, and made weak magnets' moments several times too large. Its competing phases and elements may have used any of our builds. Put on one zero, their energies agreed within 0.13 meV per atom in nine of ten, but about one magnetic run in fifty ended in another state."}, "notes": ["The moments are spins alone, and a site's is that within a sphere whose radius is about 0.4 of its atom's shortest bond."], "caution": "Some of these results are doubtful; see the notes after them.", "structure": {"cell": {"a": 2.919, "b": 3.969, "c": 5.915}, "sites": [["Zr", "1a", 0, 0, 0], ["Ti", "1c", 0, 0, 0.5], ["Ga", "2t", 0.5, 0.5, 0.2717]], "relaxed_in": "r²SCAN", "starting_structure": "a calculated one from the Alexandria database"}, "values": {"magnetic_order": "antiferromagnetic", "kind_of_order_is_decided_in_this_method": true, "net_moment_μB_per_formula_unit": 0.0, "site_moments_μB": {"Ti": [0.53, -0.53]}, "list_of_orders": [{"order": "the ground state's order (spins opposed in none of the Ti–Ti pairs at 3.98 Å and all at 5.89 Å)", "energy_meV_per_magnetic_atom": -14.3}, {"order": "no moments", "energy_meV_per_magnetic_atom": 0}]}, "ground_state": {"method": "r²SCAN", "program": "dft", "energy_above_hull_meV_per_atom": 92}, "notes_on_the_results": {"notes": ["By their coarse meshes of k-points, the list's energies can be several meV off.", "Spins are parallel out to 5.84 Å, and opposed in all of the Ti–Ti pairs at 5.91 Å and in all at 6.60 Å. The spins form alternating (001) layers, 5.9 Å apart. Only some starts reach its moments, and DFT often gives such a metal moments that the real one lacks, so this one's may not be real.", "This is the lowest state found from 11 collinear starts. The list's distances and energies, per Ti, are from rougher runs with fewer k-points, on the structure relaxed from parallel spins. With the two compared states relaxed and with the full k-points, this state lies 11.2 meV per Ti below the state without moments."]}}